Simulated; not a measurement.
{"formula": "Yb2Si2O7", "space_group": "C2/m", "property": "phonon spectrum", "method": {"name": "harmonic phonons by finite displacements in r²SCAN", "program": "The DFT code for the forces and phonopy 4.13 for the interpolation, with our own scripts for the force constants and sums", "known_error": "Our tests against measurement had no spectrum whose electrons changed their state."}, "notes": ["Wavevectors q are in the reciprocal axes of the conventional cell. After ≡ comes the shortest equivalent one.", "The values leave out spin–orbit coupling.", "The remaining notes are on the crystal's structure and ground state.", "r²SCAN binds trivalent Yb too weakly, by about 0.6 eV for each Yb atom beyond its usual error, and divalent YbCl₂ by 0.4, in our tests against measurement. It also puts Yb's filled 4f levels too high, which narrows the gap of a compound of divalent Yb or closes it.", "Beside the open 4f shell of trivalent Ce, Eu or Yb, the gap in r²SCAN usually opens at the 4f levels, and was 4 to 8 times too narrow in our tests on five oxides.", "With spin–orbit coupling a gap in r²SCAN is usually too narrow, so it needn't be nearer the real one than the gap without.", "r²SCAN can choose the wrong magnetic order, or give one to a crystal that really has none."], "caution": "Some of these results are doubtful; see the notes after them.", "structure": {"cell": {"a": 6.79, "b": 8.922, "c": 4.702, "beta": 102.25}, "sites": [["Yb", "4g", 0, 0.3084, 0], ["Si", "4i", 0.2182, 0, 0.4094], ["O", "2c", 0, 0, 0.5], ["O", "4i", 0.3836, 0, 0.7147], ["O", "8j", 0.2347, 0.1504, 0.2183]], "relaxed_in": "r²SCAN", "starting_structure": "a measured one from the Crystallography Open Database"}, "values": {"has_imaginary_modes": null, "highest_frequency_cm-1": null, "mean_frequency_cm-1": null, "zero_point_energy_meV_per_atom": null, "vibrational_entropy_J_per_K_mol_atoms": null, "isochoric_heat_capacity_J_per_K_mol_atoms": null}, "ground_state": {"method": "r²SCAN", "program": "dft", "energy_above_hull_meV_per_atom": 0, "magnetic_order": "antiferromagnetic", "kind_of_order_is_decided_in_this_method": false}, "notes_on_the_results": {"notes": ["The spectrum isn't settled, since shifts of the atoms by about 0.003 Å changed the energy or the moments by more than harmonic forces allow.", "So the following numbers, which the forces give all the same, don't count as values. They may be far off, and show neither that the crystal is stable nor that it would distort. They were found by frozen waves at 6 distinct wavevectors, interpolated by phonopy from a superlattice that is at least 9 Å across. The lowest mode is 46i cm⁻¹ at q = (1/2, 1/2, 1/2).", "At Γ the optical modes are at 91, 124, 145, 145, 156, 195, 203, 223, 245, 273, 307, 354, 365, 370, 405, 421, 463, 465, 489, 491, 520, 579, 668, 850, 866, 899, 915, 917, 939 and 1105 cm⁻¹. That is without the field of a longitudinal wave, with which the highest is 1166 cm⁻¹. No mode elsewhere is higher.", "On the zone's boundary, where a wave doubles the cell, the lowest mode at each point is 46i cm⁻¹ at q = (1/2, 1/2, 1/2), 32 cm⁻¹ at q = (1, 0, 1/2) ≡ (0, 1, 1/2), 33 cm⁻¹ at q = (1/2, 1/2, 0), 73 cm⁻¹ at q = (0, 0, 1/2) and 82 cm⁻¹ at q = (1, 0, 0) ≡ (0, 1, 0).", "With every imaginary mode, which is 0.8% of all, taken as a real one of the same size, the sums over the zone give a mean frequency of 441 cm⁻¹, a zero-point energy of 82.0 meV per atom, and at 298 K an entropy of 18.5 and a heat capacity of 17.2 J/(K·mol of atoms). The lowest gap in the spectrum runs from 605 to 644 cm⁻¹.", "The remaining notes are on the crystal's structure and ground state.", "The magnetic order is undecided, since the states that were compared may fill their orbitals differently."]}, "run_times": {"this_property": ["r²SCAN single point, 72 runs (spin-polarised): from 60 s (22 atoms, 96 k-points) to 69 min (44 atoms, 48 k-points) on 16 vCPUs (AMD EPYC), summing to 24 h.", "r²SCAN single point, 18 runs (44 atoms, 48 k-points, spin-polarised): 27 to 63 min each on 32 vCPUs (AMD EPYC), summing to 11 h.", "r²SCAN single point, with its SCF unconverged, 45 runs (spin-polarised): from 6.5 min (22 atoms, 96 k-points) to 68 min (44 atoms, 48 k-points) on 16 vCPUs (AMD EPYC), summing to 15 h.", "PBEsol+U single point, 4 runs (22 atoms, spin-polarised): from 10 s (20 k-points, light settings) to 50 s (36 k-points) on 4 vCPUs (AMD EPYC), summing to 85 s.", "PBEsol+U single point (22 atoms, 144 k-points, spin-polarised): 37 s on 16 vCPUs (AMD EPYC).", "PBEsol+U search for the lowest filling of the orbitals, 2 runs (22 atoms, 12 k-points, spin-polarised, light settings): 12 s to 1.9 min each on 4 vCPUs (AMD EPYC).", "PBEsol+U relaxation (22 atoms, 36 k-points, spin-polarised, 7 steps): 48 s on 16 vCPUs (AMD EPYC).", "PBEsol+U single point with band energies, 2 runs (22 atoms, 144 k-points, spin-polarised): 25 s (bands at 15 k-points) and 38 s (bands at 86 k-points) on 16 vCPUs (AMD EPYC).", "PBEsol+U DFPT permittivity and Born charges with their ground state (22 atoms, 63 k-points, 128-point k-mesh for the field's response in a reduced basis, spin-polarised): 4.6 min on 16 vCPUs (AMD EPYC).", "phonopy, phonon spectrum and thermal properties from given force constants (11 atoms): 3 s on 4 vCPUs (AMD EPYC).", "Together these used 969 vCPU-hours."]}}